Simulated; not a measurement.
{"formula": "LiYbPd2Sn4", "space_group": "Amm2", "property": "orbital make-up of the electronic states", "method": {"name": "r²SCAN, with Löwdin's projections of the states", "program": "our DFT code", "known_error": "In our tests on 61 crystals, our DFT code and VASP agreed within 0.05 eV on a centre and 1 point on a share nine times in ten, but another choice of orbitals often changes a share by 10 to 60% of itself, and typically moves a centre by 0.1 eV, or by 0.3 for an early metal's d and 0.7 for a metal's p."}, "notes": ["Our DFT code projects the states on free atoms' orbitals, made orthogonal by Löwdin's method, and our own script averages over energy, so counts and shares are approximate.", "A shell's centre is the mean energy of the middle 80% of its filled states, over all its element's atoms, and its marks are the means around their 10% and 90% points. Its count includes its share of the bonds, so a formally empty shell has one too.", "Energies are from the Fermi level, and states are counted down to −12 eV, or −17 for Yb 5d, Sn 5s and Sn 5p. A shell may have gaps between its marks, so its centre is a mean and needn't be a level. Weight in a distant band can pull a mark far out, and the centre too.", "Densities of states are of both spins, and are converged to about 5%, except beside narrow peaks and in dips. Those at the Fermi level are averaged over about 0.1 eV, so beside a steep edge they take in its tail.", "The rest of the states lies in shells that aren't named, such as most elements' outer s, or in no orbital, as between the atoms. Most metals' empty p shells aren't projected on, so their neighbours' counts and shares take in part of that weight.", "The d shell of Yb is wide enough to take in part of the neighbours' states, so its weight in the filled states and at the Fermi level can be too high.", "These states are calculated without spin–orbit coupling, which would split Sn 5p and Yb 4f.", "The remaining notes are on the crystal's structure and ground state.", "r²SCAN binds trivalent Yb too weakly, by about 0.6 eV for each Yb atom beyond its usual error, and divalent YbCl₂ by 0.4, in our tests against measurement. It also puts Yb's filled 4f levels too high, which narrows the gap of a compound of divalent Yb or closes it. r²SCAN puts grey tin, the reference for Sn, about 0.1 eV per atom too far below white tin, the metal (against the real difference in Mehl et al., arXiv:2010.07168). So a metal's formation energy can be about 0.1 eV too high for each Sn atom, as our fit to measured intermetallics also finds, with a wide scatter. That changes its energy above the hull only where elemental Sn is a competing phase."], "caution": "The crystal's structure or ground state is in some doubt; see the notes after the results.", "structure": {"cell": {"a": 7.35, "b": 4.397, "c": 10.814}, "sites": [["Li", "2a", 0, 0, 0], ["Yb", "2b", 0.5, 0, 0.1321], ["Pd", "2a", 0, 0, 0.2627], ["Pd", "2b", 0.5, 0, 0.8565], ["Sn", "4c", 0.2034, 0, 0.7018], ["Sn", "4c", 0.289, 0, 0.4249]], "relaxed_in": "r²SCAN", "starting_structure": "a calculated one from the Open Quantum Materials Database"}, "values": {"filled_shells": {"Yb 5d": {"electrons_per_atom": 1.9, "centre_eV": -3.96, "lower_mark_eV": -8.9, "upper_mark_eV": -0.5}, "Yb 4f": {"electrons_per_atom": 13.8, "centre_eV": -0.34, "lower_mark_eV": -0.4, "upper_mark_eV": -0.3}, "Pd 4d": {"electrons_per_atom": 9.3, "centre_eV": -3.64, "lower_mark_eV": -5.0, "upper_mark_eV": -2.2}, "Sn 5s": {"electrons_per_atom": 1.4, "centre_eV": -7.55, "lower_mark_eV": -9.9, "upper_mark_eV": -2.1}, "Sn 5p": {"electrons_per_atom": 2.7, "centre_eV": -3.2, "lower_mark_eV": -6.9, "upper_mark_eV": -0.8}}, "states_at_the_fermi_level_per_eV_per_atom": 0.43, "mean_states_per_eV_per_atom_in_ranges_from_the_fermi_level": {"−1.5 to 0 eV": 1.51, "−0.3 to 0 eV": 1.46, "0 to 0.3 eV": 0.33, "0 to 1.5 eV": 0.33}, "shares_at_the_fermi_level_percent": {"Sn 5p": 37, "Yb 4f": 26, "Yb 5d": 11, "Pd 4d": 10, "Sn 5s": 10, "the rest": 6}, "states_at_the_fermi_level_per_eV_per_atom_of_its_element": {"Yb 5d": 0.4, "Yb 4f": 0.91, "Pd 4d": 0.17, "Sn 5s": 0.083, "Sn 5p": 0.32}}, "ground_state": {"method": "r²SCAN", "program": "our DFT code", "energy_above_hull_meV_per_atom": 21, "magnetic_order": "none"}, "notes_on_the_results": {"notes": ["Within 1.5 eV of the Fermi level the density of states, per eV and atom and averaged over about 0.1 eV, is highest (8.03) at −0.35 eV. It stays above half of that from −0.42 to −0.23 eV. Within 1.5 eV of the Fermi level it is lowest (0.31) at +1.00 eV.", "The remaining notes are on the crystal's structure and ground state.", "Spin–orbit coupling takes the ground state's density of states at the Fermi level from 0.43 to 0.82 per eV per atom. So large a change may come from a sharp peak, and is then unreliable."]}, "run_times": {"this_property": ["Our DFT code, r²SCAN single point with density of states (8 atoms, 405 k-points, 2,304-point k-mesh for the density of states): 31 s on 16 vCPUs (AMD EPYC)."]}}